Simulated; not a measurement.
{"material": "amorphous Ti₃₆Zr₂₇Ta₂₄Al₁₃ oxide", "family": "amorphous high-κ oxides", "design": {"base": "Ti", "second": "Zr", "second_percent": 27, "third": "Al", "third_percent": 13, "fourth": "Ta", "fourth_percent": 24, "nitrogen": 0}, "nominal_atomic_percent": {"Al": 4.26, "O": 67.27, "Ta": 7.86, "Ti": 11.78, "Zr": 8.84}, "method": "One cell of this glass, which learned potentials quenched from the melt and DFT then relaxed. One cell's values scatter about the glass's. Springs kept the hot anions from pairing. So fast a quench leaves more disorder than a real glass has, and the composition may really crystallise or unmix. VASP then calculated the cells in r²SCAN+rVV10 at one k-point, without spin. A cell counts as relaxed if no force is over 0.15 eV/Å. A learned potential proposes how the ions follow a strain or a field, and directions in which it slides are pinned. That can leave one cell's modulus a fifth too high. The moduli are Voigt's averages, an upper bound. Neighbours are counted within 1.32 times the cation's usual distance to its three nearest anions, and their means are over the cations. The mean bond length averages each kind of bond's median. The formation energy is from the elements' crystals and molecules, whose runs had their own cutoff and k-meshes, with no correction. The electrons' responses are plain r²SCAN's. The spectrum is of independent electrons on a finer mesh, with the empty bands raised by HSE06's shift. Tauc's line is fitted where α is 30,000 to 200,000 per cm, and no gap is given where it ends well below the cells' lowest transitions. The index is at 633 nm, from ε∞ in a finite field, with that spectrum's dispersion.", "check_against_measurements": {"summary": "Against measurements on dense films and bulk glasses of oxides and oxynitrides, this method's mean error, and its root-mean-square error in a change, were: density 1% low and 5% (45 cases); Young's modulus 18% low and 21% (29 cases); index 1% high and 3% (34 cases); dielectric constant κ 3% low and 37% (76 cases); Tauc gap 13% low and 23% (31 cases, and 1 with no value). Over amorphous materials of all sorts, they were 1% high and 2% for 50 bond lengths, and 1% high and 13% for 53 coordination numbers. No formation energy or thermal conductivity was compared.", "properties": {"density": {"bar": "met", "least_change_taken_as_resolved": "12%"}, "Young's modulus": {"bar": "missed, with an error in a change of 21% (23% among films), against a bar of 11% and 64% for predicting no change", "least_change_taken_as_resolved": "26%"}, "refractive index": {"bar": "missed, with an error in a change of 4.1% among films, against a bar of 3.5% and 19% for predicting no change", "least_change_taken_as_resolved": "7%"}, "dielectric constant κ": {"bar": "missed, with an error in a change of 37% (45% among films), against a bar of 15% and 90% for predicting no change", "least_change_taken_as_resolved": "57%"}, "Tauc gap": {"bar": "missed, with an error in a change of 23%, against a bar of 9% and 39% for predicting no change", "least_change_taken_as_resolved": "26%"}, "mean bond length": {"bar": "missed, with an error in a change of 2.7% among films, against a bar of 2% and 22% for predicting no change", "least_change_taken_as_resolved": "4%"}, "mean coordination number": {"bar": "missed, with an error in a change of 13% (15% among films), against a bar of 10% and 69% for predicting no change", "least_change_taken_as_resolved": "17%"}}}, "atoms_in_the_cell": {"Al": 4, "O": 68, "Ta": 8, "Ti": 12, "Zr": 9}, "density_g_per_cm3": 5.4, "youngs_modulus_gpa": 113.759, "mean_coordination": 5.727, "mean_bond_length_angstrom": 1.991, "formation_energy_ev_per_atom": -3.302, "static_dielectric_constant": 18.872, "refractive_index": 2.179, "tauc_gap_ev": 4.437, "bulk_modulus_gpa": 97.57, "shear_modulus_gpa": 43.563, "electronic_dielectric_constant": 4.541, "hse06_gap_between_levels_at_gamma_ev": 4.276, "failures": [], "structure_from_the_learned_potential": {"cubic_cell_side_angstrom": 10.806, "positions_angstrom": {"Al": [[10.533, 9.005, 3.85], [7.064, 1.454, 10.455], [5.814, 0.94, 7.377], [0.804, 7.404, 2.03]], "O": [[5.853, 1.654, 9.028], [0.637, 7.189, 6.315], [5.268, 10.208, 8.094], [3.323, 0.9, 8.929], [10.345, 4.995, 3.433], [9.751, 5.102, 6.423], [9.754, 3.079, 8.154], [1.793, 1.283, 6.608], [6.69, 5.492, 10.253], [8.323, 0.628, 9.609], [8.487, 6.177, 1.322], [4.464, 4.06, 5.165], [8.57, 3.624, 1.932], [1.549, 5.018, 4.907], [0.91, 5.113, 8.208], [0.971, 9.622, 5.425], [4.556, 5.289, 8.976], [1.854, 9.443, 8.0], [3.436, 0.526, 0.724], [4.223, 6.365, 0.743], [4.962, 9.703, 2.754], [4.996, 1.436, 2.858], [9.979, 8.151, 2.312], [2.684, 6.768, 9.489], [6.728, 7.992, 0.203], [1.7, 8.892, 1.406], [7.577, 3.195, 10.303], [0.867, 6.855, 0.28], [9.206, 5.529, 9.313], [8.056, 3.748, 4.752], [9.242, 9.311, 5.099], [8.983, 7.627, 7.213], [1.656, 5.712, 2.153], [3.633, 6.847, 4.025], [10.662, 2.364, 3.427], [10.237, 0.972, 0.941], [0.174, 10.559, 3.15], [3.223, 6.62, 6.762], [6.381, 10.793, 4.437], [2.232, 4.228, 10.176], [8.334, 0.812, 3.498], [3.855, 8.933, 10.185], [9.376, 9.104, 10.674], [6.28, 7.273, 5.825], [3.173, 3.585, 7.487], [2.617, 0.135, 3.66], [8.833, 6.743, 4.489], [1.967, 2.251, 1.83], [7.589, 1.391, 1.359], [10.41, 10.681, 8.218], [0.914, 7.592, 3.86], [1.116, 10.467, 10.297], [6.815, 3.868, 7.564], [7.632, 9.297, 2.253], [9.751, 1.11, 5.676], [3.564, 4.108, 2.486], [4.582, 1.272, 6.031], [0.899, 1.985, 9.409], [10.297, 3.969, 0.15], [2.196, 2.565, 4.552], [6.009, 0.038, 0.328], [4.077, 9.216, 5.584], [0.11, 7.791, 8.774], [7.163, 9.511, 6.449], [4.85, 2.938, 0.267], [6.199, 5.475, 3.152], [5.573, 7.658, 8.404], [7.351, 1.353, 6.598]], "Ta": [[4.378, 10.634, 4.213], [4.51, 10.627, 9.989], [4.482, 5.22, 3.713], [6.673, 0.069, 2.448], [2.474, 5.696, 0.409], [5.498, 6.951, 10.169], [2.852, 5.393, 8.082], [1.588, 0.585, 8.341]], "Ti": [[8.172, 0.208, 5.338], [5.558, 8.642, 6.892], [8.576, 4.669, 0.153], [8.482, 8.113, 1.114], [10.767, 5.857, 5.043], [3.404, 2.704, 5.93], [9.829, 10.777, 10.097], [3.894, 2.247, 1.566], [10.116, 6.223, 8.004], [9.254, 1.915, 2.245], [0.185, 3.627, 9.313], [7.989, 7.838, 5.708]], "Zr": [[2.418, 7.835, 5.323], [8.224, 5.079, 3.344], [10.671, 9.015, 7.102], [5.862, 3.786, 9.308], [0.808, 0.948, 4.747], [1.447, 0.181, 1.518], [1.299, 3.869, 3.156], [1.633, 8.488, 10.02], [8.415, 3.236, 6.655]]}}, "structure_relaxed_by_dft": {"cubic_cell_side_angstrom": 10.749, "positions_angstrom": {"Al": [[10.452, 8.936, 3.875], [6.816, 1.569, 10.524], [5.687, 0.966, 7.278], [0.861, 7.279, 2.104]], "O": [[5.806, 1.72, 8.869], [0.623, 7.103, 6.336], [5.171, 10.174, 8.028], [3.261, 0.942, 8.913], [10.353, 5.071, 3.286], [9.731, 5.028, 6.326], [9.76, 3.061, 8.055], [1.511, 1.247, 6.689], [6.703, 5.496, 10.187], [8.141, 0.654, 9.736], [8.495, 6.169, 1.271], [4.33, 4.252, 4.399], [8.468, 3.655, 1.905], [1.535, 4.929, 4.908], [0.992, 5.007, 8.088], [0.925, 9.552, 5.453], [4.456, 5.117, 9.229], [1.797, 9.35, 8.004], [3.376, 0.499, 0.73], [4.266, 6.394, 1.01], [4.907, 9.671, 2.752], [4.883, 1.474, 2.916], [9.964, 8.062, 2.333], [2.773, 6.678, 9.564], [6.705, 7.978, 0.238], [1.681, 8.766, 1.432], [7.609, 3.193, 10.184], [0.931, 6.6, 0.392], [9.289, 5.373, 9.269], [8.041, 3.729, 4.614], [9.174, 9.233, 5.143], [8.9, 7.508, 7.24], [1.95, 5.759, 2.322], [3.649, 7.033, 3.997], [10.577, 2.406, 3.46], [10.125, 0.967, 1.024], [0.112, 10.498, 3.19], [3.24, 6.678, 6.84], [6.333, 10.67, 4.447], [2.161, 4.085, 10.031], [8.277, 0.784, 3.526], [3.813, 8.866, 10.167], [9.368, 9.066, 10.621], [6.197, 7.22, 5.837], [3.5, 3.736, 7.176], [2.532, 0.081, 3.671], [8.778, 6.719, 4.494], [1.953, 2.169, 1.888], [7.457, 1.438, 1.447], [10.243, 10.568, 8.224], [0.902, 7.533, 3.923], [1.085, 10.333, 10.303], [6.904, 3.952, 7.371], [7.639, 9.225, 2.28], [9.606, 1.194, 5.679], [3.514, 4.124, 1.85], [4.549, 1.371, 5.865], [0.679, 1.84, 9.514], [10.298, 3.881, 0.24], [2.198, 2.524, 4.564], [5.942, 10.736, 0.359], [4.046, 9.243, 5.627], [0.11, 7.638, 8.786], [7.106, 9.428, 6.493], [5.181, 2.623, 0.291], [6.17, 5.739, 2.977], [5.53, 7.576, 8.425], [7.243, 1.353, 6.534]], "Ta": [[4.301, 10.63, 4.213], [4.459, 10.56, 9.937], [4.348, 5.615, 3.027], [6.637, 0.004, 2.464], [2.565, 5.472, 0.434], [5.471, 6.924, 10.197], [2.884, 5.332, 8.063], [1.517, 0.534, 8.39]], "Ti": [[8.066, 0.171, 5.35], [5.483, 8.571, 6.901], [8.574, 4.633, 0.155], [8.506, 8.075, 1.104], [10.743, 5.834, 4.971], [3.655, 3.007, 5.519], [9.701, 0.069, 10.072], [3.93, 2.181, 1.499], [10.114, 6.11, 7.909], [9.138, 1.941, 2.285], [0.189, 3.575, 9.319], [7.911, 7.768, 5.736]], "Zr": [[2.404, 7.868, 5.387], [8.152, 5.142, 3.286], [10.567, 8.924, 7.136], [5.995, 3.804, 9.077], [0.753, 0.957, 4.801], [1.388, 0.157, 1.559], [1.311, 3.819, 3.125], [1.588, 8.344, 10.062], [8.506, 3.138, 6.493]]}}, "run_times": ["melt and quench on the learned potential PET-MAD-S 1.6 (with VASP's single points, to correct its pressure), 6 runs (98 to 101 atoms): 6,757 to 7,482 s each on 4 vCPUs (AMD EPYC).", "r²SCAN+rVV10 relaxation in VASP, 6 runs (98 to 101 atoms): 477 to 7,625 s each on 16 vCPUs (AMD EPYC).", "r²SCAN response to a field in VASP, 4 runs (100 to 101 atoms): 2,042 to 2,619 s each on 16 vCPUs (AMD EPYC).", "r²SCAN+rVV10 force constants in VASP, 4 runs (100 to 101 atoms): 539 to 791 s each on 16 vCPUs (AMD EPYC).", "r²SCAN+rVV10 elastic constants in VASP, 6 runs (98 to 101 atoms): 973 to 1,561 s each on 16 vCPUs (AMD EPYC, Intel Xeon).", "HSE06 levels in VASP, 4 runs (100 to 101 atoms): 219 to 470 s each on 16 vCPUs (AMD EPYC).", "r²SCAN optical spectrum in VASP, 4 runs (100 to 101 atoms): 872 to 1,136 s each on 16 vCPUs (AMD EPYC)."]}